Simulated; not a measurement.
{"material": "amorphous Si₈₀Zr₂₀ oxide", "nominal_atomic_percent": {"O": 66.67, "Si": 26.67, "Zr": 6.67}, "how_its_cells_were_made": "The learned potential PET-MAD-S 1.6 cooled 6 melts of about 102 atoms (starting temperature 4100 to 4500 K) at 90 to 99 K/ps, with its pressure corrected to DFT's, to 45% of their starting temperature, and then to 300 K in a few ps. VASP, in r²SCAN+rVV10 without spin, then relaxed each glass's atoms and volume at 0 K. Springs kept the hot anions from pairing. So fast a quench leaves more disorder than a real glass has, and the composition may really crystallise or unmix.", "cell": "Number 4 of 6. One cell's values scatter about the glass's.", "atoms_in_the_cell": {"O": 68, "Si": 27, "Zr": 7}, "structure": {"method": "A learned potential's quench, last relaxed in r²SCAN+rVV10 by our DFT code.", "cubic_cell_side_angstrom": 11.723, "positions_angstrom": {"O": [[6.89, 10.34, 6.24], [3.34, 3.85, 10.59], [6.2, 5.86, 6.77], [7.7, 9.45, 0.53], [6.92, 2.14, 7.51], [1.58, 6.36, 4.26], [1.54, 6.27, 6.81], [3.14, 10.52, 10.73], [2.35, 5.97, 0.17], [7.01, 7.44, 8.98], [0.38, 8.82, 3.91], [7.39, 1.49, 10.67], [7.63, 3.92, 0.3], [8.54, 9.33, 8.02], [8.45, 4.24, 6.57], [4.34, 7.69, 7.36], [1.81, 8.52, 11.68], [8.14, 10.89, 3.84], [10.04, 8.58, 0.01], [5.19, 1.64, 9.35], [10.19, 0.82, 3.1], [11.6, 1.34, 1.04], [8.96, 1.3, 5.17], [8.63, 6.86, 7.0], [11.66, 10.24, 8.67], [0.72, 3.6, 10.78], [4.5, 3.33, 7.47], [2.03, 5.68, 9.24], [9.36, 3.16, 10.27], [2.9, 10.35, 1.6], [0.06, 8.93, 6.46], [11.42, 4.94, 8.32], [8.32, 5.75, 2.2], [4.97, 8.76, 11.54], [9.05, 1.82, 0.89], [9.24, 10.76, 10.37], [4.33, 6.27, 10.19], [6.89, 6.42, 0.02], [5.77, 7.96, 5.18], [11.7, 6.72, 11.16], [8.89, 0.04, 7.49], [0.83, 10.94, 0.0], [7.69, 5.89, 4.67], [3.7, 10.92, 4.07], [3.89, 6.01, 5.47], [6.34, 4.09, 9.23], [3.85, 10.19, 6.51], [11.45, 1.1, 10.17], [4.73, 9.61, 8.98], [2.9, 8.42, 3.33], [10.54, 10.76, 4.98], [3.07, 0.96, 6.02], [0.87, 7.2, 1.96], [2.13, 1.48, 11.2], [5.29, 9.52, 2.68], [2.16, 4.05, 5.65], [9.56, 7.35, 9.46], [10.46, 1.94, 7.94], [9.39, 5.88, 11.56], [7.75, 8.2, 3.25], [1.83, 2.58, 8.71], [2.23, 9.11, 8.14], [0.25, 7.55, 8.62], [5.6, 11.26, 10.96], [6.8, 11.3, 8.76], [5.95, 6.68, 2.5], [9.83, 10.99, 1.12], [1.43, 10.8, 5.35]], "Si": [[6.28, 0.57, 9.93], [0.14, 9.85, 5.14], [7.38, 6.59, 3.26], [3.0, 11.15, 5.52], [0.64, 8.97, 7.97], [8.46, 7.75, 8.35], [8.35, 2.59, 11.38], [10.14, 0.8, 1.51], [4.66, 10.0, 10.55], [1.43, 7.7, 3.38], [0.83, 6.09, 8.25], [10.16, 7.17, 10.96], [8.08, 5.44, 0.65], [2.98, 5.45, 10.5], [9.16, 9.96, 0.07], [5.76, 2.84, 8.38], [5.07, 6.89, 6.15], [0.67, 0.8, 11.48], [9.42, 0.03, 4.28], [2.17, 10.06, 0.18], [3.79, 9.15, 7.75], [2.09, 2.86, 10.33], [7.77, 5.67, 6.27], [7.68, 10.66, 7.58], [3.67, 9.79, 2.9], [1.22, 7.1, 0.4], [2.31, 5.66, 5.53]], "Zr": [[11.1, 3.26, 9.36], [8.75, 2.25, 6.83], [2.78, 2.68, 6.92], [6.72, 9.57, 4.37], [10.32, 11.6, 8.96], [6.17, 5.94, 9.86], [6.27, 8.27, 1.22]]}}, "density": {"method": "The volume that VASP's r²SCAN+rVV10 gave after the learned potential's quench.", "known_error": "It was 4% from the measured density (root mean square) in 45 oxide glasses and dense films.", "caution": "Some of these results are doubtful; see the notes after them.", "g_per_cm3": 2.56, "notes_on_the_results": {"caution": ["In this cell, 10% of the volume lies over 2.2 Å from any atom, where another cell of this glass has 3%. Such holes can put the density, the conductivity and the dielectric constants far under a dense film's."]}}, "thermal_conductivity": {"method": "Calculated by the harmonic theory of Allen and Feldman, in r²SCAN+rVV10 without spin, by our plane-wave PAW DFT code. That relaxed the cell's atoms again at its volume, to 0.003 eV/Å, and found its force constants by perturbation theory, at 500 eV and Γ. They were interpolated to 4×4×4 wavevectors, with the long-ranged forces of the Born charges. A mode's diffusivity sums its couplings to the others by the heat flux, and we gave that sum's delta function a Gaussian's standard deviation of 1.4 meV, which is four spacings of the lower half of the modes. The modes have Bose–Einstein statistics, and the structure is frozen at every temperature. Anharmonicity, the long free paths of sound waves, any electrons' heat and a film's interfaces are left out.", "known_error": "It usually reads low, and it failed its check on films. For about 55 bulk oxide glasses at room temperature, it gave a median 0.8 of the measured value, and 0.65 to 1.1 for eight in ten. About a quarter of those were measured as diffusivities, which we multiplied by our own heat capacities. For 19 oxide and nitride films the median was 0.8 too, but that range was 0.5 to 1.6, and it predicted the changes between one laboratory's films no better than assuming none. In–Zn and In–Ga–Zn oxides read 0.45 to 0.75, and no oxide of Hf or Zr could be checked. Other temperatures are nearly unchecked, and the cold values can be much lower still, as Si₃N₄'s was at 100 K.", "cautions": ["Some of these results are doubtful; see the notes after them."], "at_300_k_w_per_m_k": 0.733, "along_x_y_and_z_at_300_k_w_per_m_k": [0.605, 0.756, 0.839], "by_temperature_w_per_m_k": {"100 K": 0.408, "150 K": 0.539, "200 K": 0.625, "250 K": 0.687, "300 K": 0.733, "400 K": 0.798, "500 K": 0.84, "600 K": 0.868}, "notes_on_the_results": {"cautions": ["In this cell, some interpolated modes away from Γ are imaginary, and are left out."]}}, "dielectric_response": {"method": "Perturbation theory in r²SCAN+rVV10 by our DFT code, on a shifted 2×2×2 mesh, with the ions' part from the harmonic modes at Γ. One soft mode can dominate that part in a cell.", "known_error": "These weren't themselves checked against measurements. In 356 oxide cells both constants were a median 2% above those of a method in VASP, whose static constant erred by about 25% against measured oxides. That one was 1.6 to 1.8 times too high for five of nine films with much La or Zr, and only 0.4 to 0.6 of the four highest measured constants, those of Nb₂O₅, SrTa₂O₆, LaLuO₃ and a bismuth borate.", "electronic_dielectric_constant": 2.38, "static_dielectric_constant": 5.16, "mean_born_charges_e": {"O": -1.77, "Si": 3.37, "Zr": 4.22}}, "run_times": ["r²SCAN+rVV10 relaxation, perturbation theory with a field and Allen–Feldman sums in our DFT code (102 atoms): 807 s on 16 vCPUs (AMD EPYC)."]}